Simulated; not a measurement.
{"material": "amorphous Si₀.₈Hf₀.₂O₂ on monolayer MoS₂", "family": "amorphous insulators on monolayer channels", "design": {"channel": "MoS2", "host": "Si", "guest": "Hf", "share": 0.2, "nitrogen": 0}, "what": "one periodic stack of amorphous Si₀.₈Hf₀.₂O₂ and monolayer MoS₂, with two interfaces", "formula": "Hf8Mo12H8O84S24Si32", "method": "A stack is periodic, with one perfect trigonal prismatic sheet of 12 formula units between the two faces of a film of the insulator. The film was melted and quenched alone by the learned potential PET-MAD, with every mass set to 25 u, and four hydrogens on each face, which extra anions balance (two H₂O in an oxide). Restraints kept it within 21 Å, the anions apart, and each hydrogen on an anion near its face. That potential, with D3's dispersion, laid the sheet on the film and set the stack's height. Then r²SCAN+rVV10 relaxed its atoms for up to about eight steps at Γ, and r²SCAN at one other k-point lined up the sheet and the film's middle by the potentials at their atoms. The insulator's edges are medians over 6 cells of the glass alone, which PET-MAD quenched and r²SCAN relaxed. They are from PBE0 with 1/ε∞ of exact exchange, in one snapshot of PET-MAD's zero-point and 300 K vibrations. The sheet is cut from the 2H crystal, as r²SCAN+rVV10 relaxes that. Its edges are the free sheet's in HSE06, each moved as spin–orbit coupling moves r²SCAN's. The code is our DFT code, but for the crystal, the spin–orbit shifts and the glass's ε∞, which are VASP's.", "check_against_measurements": {"summary": "This method failed its check, against 20 barriers for holes by photoemission on MoS₂ and WS₂ of one or more layers. A change of insulator was 1.31 eV off (root mean square), where 0.5 was allowed and predicting no change gives 1.28. The values were 1.0 eV off, and the worst, one each of TiO₂ and ZnO, 2.5 eV. Three changes of channel on silica were 0.95 eV off, against 0.57. Six conduction edges by internal photoemission were from 0.4 eV too low to 1.4 eV too high. These figures are from before hydrogen was tethered to the anions in the melt. The channel's gap, which the barrier for electrons subtracts, is unchecked, as are the density, the permittivity and the bonds.", "properties": {}}, "caveats": ["The barriers rest on the dipoles of the film's faces, which the potential and the assumed amount of hydrogen set, and the standard errors leave that out. The potential feels no long-range field, and nothing keeps a film unpolarised. So a stack's barriers are for the film's middle, between faces whose own can differ by 2 eV. An insulator that is grown on a sheet may meet it quite differently, and its screening of the sheet's gap isn't included.", "A stack has a gap if r²SCAN gives it over 0.3 eV at its one k-point. The others are averaged in, and the mean is unsound if they are the majority.", "By our own rule, a cell is partly crystallised if its cations' strongest Bragg peak is over half a perfect crystal's. Glassy ones have 0.15 to 0.4 of it, and some lie between.", "The hybrid's gaps of these glasses can miss those of real films by about 2 eV either way. Silica's is 9.9 eV against a measured 8.9 (Afanas'ev and Stesmans, 2000).", "The quick quench leaves defects in some films, such as molecules of water, or silicon with under four anions."], "against_photoemission": "This very pair wasn't compared. In the check's SiO₂ on monolayer MoS₂, the insulator's conduction edge over the channel's valence edge is 1.41 eV above one group's measured value. In the check's SiO₂ on multilayer MoS₂, the insulator's conduction edge over the channel's valence edge is 0.97 eV above one group's measured value. This design may miss by another amount.", "this_stack": {"electron_barrier_ev": 2.371, "hole_barrier_ev": 4.495, "r2scan_gap_at_one_k_point_ev": 2.135}, "mean_of_all_stacks": {"electron_barrier_ev": 3.013, "hole_barrier_ev": 3.854, "percent_with_a_gap": 100.0}, "partly_crystallised": false, "strongest_bragg_peak_of_the_cations": 0.192, "closest_pair_across_without_hydrogen": {"atoms": "S–O", "angstrom": 3.06}, "hydrogens_on_no_anion": 0, "oxygens_with_two_or_more_hydrogens": 0, "silicons_with_under_four_anions": 1, "quench_ps": 13.8, "structure_from_learned_potential": {"lattice_angstrom": [[11.0, 0.0, 0.0], [-5.5, 9.526, 0.0], [0.0, 0.0, 28.064]], "sites_fractional": [["Mo", 0.1772, 0.6582, 0.0542], ["S", 0.8434, 0.3246, 0.9988], ["S", 0.8434, 0.3254, 0.1097], ["Mo", 0.3437, 0.9922, 0.0547], ["S", 0.0105, 0.6594, 0.9992], ["S", 0.01, 0.6559, 0.1091], ["Mo", 0.1771, 0.1591, 0.0548], ["S", 0.8467, 0.8265, 0.0013], ["S", 0.8423, 0.824, 0.1104], ["Mo", 0.3426, 0.4914, 0.0541], ["S", 0.0099, 0.1581, 0.9995], ["S", 0.0112, 0.1604, 0.1104], ["Mo", 0.5097, 0.8253, 0.0547], ["S", 0.1765, 0.4919, 0.9987], ["S", 0.1768, 0.4921, 0.1096], ["Mo", 0.5096, 0.3248, 0.0543], ["S", 0.1767, 0.992, 0.9997], ["S", 0.1783, 0.9936, 0.1105], ["Mo", 0.6759, 0.6577, 0.0548], ["S", 0.3429, 0.3248, 0.9988], ["S", 0.3438, 0.3263, 0.1097], ["Mo", 0.8438, 0.9927, 0.0555], ["S", 0.5101, 0.6591, 0.9991], ["S", 0.508, 0.6571, 0.1097], ["Mo", 0.6768, 0.1588, 0.0544], ["S", 0.3439, 0.826, 0.999], ["S", 0.3428, 0.8254, 0.11], ["Mo", 0.8429, 0.4907, 0.054], ["S", 0.5099, 0.1583, 0.9991], ["S", 0.5103, 0.1593, 0.1099], ["Mo", 0.0117, 0.8253, 0.0556], ["S", 0.6764, 0.4921, 0.9989], ["S", 0.6765, 0.4911, 0.1097], ["Mo", 0.0101, 0.3255, 0.0544], ["S", 0.6778, 0.992, 0.9994], ["S", 0.676, 0.993, 0.1102], ["Si", 0.0169, 0.0918, 0.769], ["O", 0.3096, 0.1851, 0.8484], ["O", 0.6164, 0.9927, 0.8077], ["O", 0.3676, 0.1607, 0.563], ["O", 0.0993, 0.0221, 0.7913], ["Si", 0.6921, 0.0249, 0.3199], ["O", 0.7444, 0.8033, 0.9101], ["O", 0.7189, 0.7594, 0.5017], ["O", 0.0345, 0.3102, 0.4544], ["O", 0.5387, 0.8427, 0.8865], ["Si", 0.2763, 0.1149, 0.4218], ["Si", 0.132, 0.4835, 0.3469], ["O", 0.3893, 0.442, 0.77], ["Si", 0.8122, 0.0076, 0.5887], ["O", 0.879, 0.0551, 0.8005], ["Si", 0.5315, 0.6083, 0.618], ["O", 0.1574, 0.1748, 0.5997], ["O", 0.8727, 0.046, 0.4411], ["Si", 0.9137, 0.3004, 0.2834], ["Si", 0.6818, 0.6903, 0.4488], ["O", 0.1487, 0.5281, 0.7895], ["O", 0.2519, 0.6349, 0.6323], ["Si", 0.8766, 0.8276, 0.5214], ["O", 0.0746, 0.1581, 0.5126], ["O", 0.7508, 0.1807, 0.296], ["Hf", 0.4869, 0.7458, 0.257], ["O", 0.9803, 0.8902, 0.475], ["O", 0.4372, 0.495, 0.38], ["O", 0.2959, 0.6781, 0.2329], ["O", 0.6827, 0.0307, 0.3779], ["O", 0.8895, 0.9327, 0.5634], ["Si", 0.2636, 0.3597, 0.7338], ["O", 0.7381, 0.5145, 0.6672], ["O", 0.2386, 0.4523, 0.696], ["O", 0.383, 0.3209, 0.3132], ["O", 0.6231, 0.983, 0.4688], ["O", 0.7032, 0.9007, 0.7333], ["O", 0.6624, 0.9597, 0.5639], ["Si", 0.5242, 0.1987, 0.565], ["Si", 0.0813, 0.234, 0.5632], ["O", 0.1444, 0.0889, 0.2981], ["O", 0.4898, 0.4422, 0.6265], ["Si", 0.1114, 0.3854, 0.817], ["O", 0.6286, 0.3151, 0.6002], ["O", 0.1406, 0.1385, 0.4237], ["Si", 0.2527, 0.6943, 0.7773], ["Hf", 0.2008, 0.8328, 0.3549], ["Si", 0.8215, 0.9245, 0.6945], ["O", 0.055, 0.7034, 0.4538], ["O", 0.2974, 0.4151, 0.4613], ["Hf", 0.9684, 0.0427, 0.2679], ["Si", 0.2275, 0.0781, 0.5988], ["Si", 0.0306, 0.1592, 0.4574], ["O", 0.5121, 0.5813, 0.8759], ["O", 0.2659, 0.2301, 0.709], ["O", 0.9765, 0.2188, 0.2522], ["O", 0.8073, 0.6754, 0.4249], ["O", 0.5186, 0.2693, 0.6855], ["Hf", 0.2663, 0.9955, 0.8039], ["O", 0.2886, 0.0645, 0.6498], ["Si", 0.4252, 0.4237, 0.4311], ["Si", 0.8164, 0.6778, 0.6495], ["O", 0.9087, 0.7104, 0.5426], ["Si", 0.18, 0.4599, 0.453], ["O", 0.1378, 0.9259, 0.5764], ["Si", 0.3223, 0.6181, 0.6794], ["Si", 0.0423, 0.7544, 0.5775], ["O", 0.3955, 0.975, 0.8503], ["O", 0.5047, 0.5974, 0.291], ["O", 0.2988, 0.0749, 0.365], ["O", 0.1852, 0.7935, 0.7857], ["Si", 0.5668, 0.9668, 0.5221], ["O", 0.6767, 0.7919, 0.8194], ["O", 0.2749, 0.9983, 0.4567], ["O", 0.1246, 0.6231, 0.3305], ["Hf", 0.2565, 0.8039, 0.4687], ["O", 0.3984, 0.1168, 0.2757], ["O", 0.8022, 0.9701, 0.3082], ["Si", 0.9731, 0.7795, 0.4336], ["Hf", 0.1162, 0.6551, 0.2553], ["O", 0.0027, 0.7077, 0.2136], ["O", 0.4562, 0.6282, 0.5727], ["O", 0.9857, 0.342, 0.3372], ["O", 0.7032, 0.686, 0.6135], ["O", 0.2226, 0.3817, 0.8516], ["Hf", 0.266, 0.6093, 0.5627], ["Si", 0.3069, 0.1527, 0.3114], ["O", 0.042, 0.8433, 0.3822], ["O", 0.9516, 0.3178, 0.8346], ["O", 0.4122, 0.2705, 0.43], ["O", 0.9704, 0.0519, 0.7141], ["O", 0.6232, 0.8112, 0.2064], ["O", 0.5403, 0.9097, 0.2986], ["O", 0.9677, 0.7103, 0.6296], ["O", 0.8397, 0.7873, 0.6914], ["Si", 0.4794, 0.8932, 0.8416], ["Si", 0.3961, 0.4709, 0.3242], ["Si", 0.6123, 0.7478, 0.8737], ["O", 0.3843, 0.7463, 0.8131], ["Hf", 0.4233, 0.4075, 0.8372], ["Si", 0.7094, 0.9647, 0.425], ["O", 0.958, 0.448, 0.2577], ["O", 0.311, 0.7074, 0.7231], ["O", 0.9204, 0.1741, 0.5824], ["O", 0.6512, 0.7968, 0.4176], ["Si", 0.357, 0.155, 0.6982], ["O", 0.2207, 0.5936, 0.4871], ["O", 0.7842, 0.9677, 0.6443], ["O", 0.2025, 0.847, 0.2856], ["O", 0.1604, 0.4011, 0.5615], ["O", 0.321, 0.8171, 0.4039], ["O", 0.1366, 0.6947, 0.5574], ["O", 0.5636, 0.5313, 0.4591], ["O", 0.9258, 0.9135, 0.2151], ["O", 0.1841, 0.5174, 0.4004], ["O", 0.3604, 0.0698, 0.7435], ["O", 0.4838, 0.6564, 0.6665], ["O", 0.2487, 0.4693, 0.3161], ["Si", 0.7157, 0.9325, 0.7899], ["O", 0.4048, 0.8453, 0.5249], ["O", 0.5797, 0.1241, 0.5322], ["Si", 0.5934, 0.3903, 0.6467], ["O", 0.1118, 0.2738, 0.7689], ["O", 0.5849, 0.3873, 0.8263], ["H", 0.7208, 0.8351, 0.2045], ["H", 0.9566, 0.844, 0.2121], ["H", 0.9271, 0.632, 0.1964], ["H", 0.3529, 0.0172, 0.2684], ["H", 0.8995, 0.2171, 0.8385], ["H", 0.2178, 0.169, 0.8573], ["H", 0.6594, 0.3684, 0.8208], ["H", 0.7866, 0.7453, 0.9122]]}, "structure_after_r2scan": {"lattice_angstrom": [[11.0, 0.0, 0.0], [-5.5, 9.526, 0.0], [0.0, 0.0, 28.064]], "sites_fractional": [["Mo", 0.2512, 0.6415, 0.0568], ["S", 0.9175, 0.3083, 0.0013], ["S", 0.9178, 0.3088, 0.1127], ["Mo", 0.4173, 0.9749, 0.0569], ["S", 0.0846, 0.6412, 0.001], ["S", 0.0851, 0.6417, 0.1123], ["Mo", 0.2504, 0.1412, 0.0569], ["S", 0.9178, 0.8082, 0.0009], ["S", 0.9174, 0.8088, 0.1114], ["Mo", 0.4169, 0.4744, 0.0571], ["S", 0.0845, 0.1424, 0.001], ["S", 0.0833, 0.1411, 0.1124], ["Mo", 0.5843, 0.8088, 0.0569], ["S", 0.251, 0.4747, 0.0012], ["S", 0.2506, 0.4749, 0.1128], ["Mo", 0.5838, 0.3081, 0.057], ["S", 0.2511, 0.9751, 0.0011], ["S", 0.2501, 0.9742, 0.1126], ["Mo", 0.7503, 0.6413, 0.0565], ["S", 0.4173, 0.3081, 0.0013], ["S", 0.4168, 0.3076, 0.1127], ["Mo", 0.9171, 0.9755, 0.0563], ["S", 0.5822, 0.6406, 0.0016], ["S", 0.5844, 0.6416, 0.1124], ["Mo", 0.7507, 0.1421, 0.0571], ["S", 0.4175, 0.8085, 0.0012], ["S", 0.4175, 0.8083, 0.1125], ["Mo", 0.9178, 0.4751, 0.0568], ["S", 0.5839, 0.1417, 0.0013], ["S", 0.5837, 0.1414, 0.1128], ["Mo", 0.0845, 0.808, 0.0566], ["S", 0.7504, 0.4742, 0.0012], ["S", 0.7511, 0.4756, 0.1125], ["Mo", 0.0842, 0.3085, 0.0569], ["S", 0.7501, 0.9764, 0.0013], ["S", 0.7515, 0.9756, 0.1123], ["Si", 0.0072, 0.1024, 0.7682], ["O", 0.3012, 0.196, 0.8472], ["O", 0.6079, 0.0038, 0.8079], ["O", 0.3502, 0.1645, 0.5657], ["O", 0.0904, 0.0326, 0.7898], ["Si", 0.6635, 0.0247, 0.3201], ["O", 0.7384, 0.8139, 0.9113], ["O", 0.6969, 0.7602, 0.5016], ["O", 0.0113, 0.3134, 0.4551], ["O", 0.5313, 0.8527, 0.8859], ["Si", 0.2524, 0.1181, 0.4196], ["Si", 0.1025, 0.4842, 0.3459], ["O", 0.3794, 0.4556, 0.7697], ["Si", 0.7933, 0.012, 0.5881], ["O", 0.8708, 0.0668, 0.8], ["Si", 0.5136, 0.6156, 0.6171], ["O", 0.1358, 0.1771, 0.5993], ["O", 0.8501, 0.0492, 0.4415], ["Si", 0.8836, 0.2993, 0.283], ["Si", 0.6599, 0.6926, 0.4485], ["O", 0.1404, 0.5381, 0.7891], ["O", 0.2344, 0.6397, 0.6315], ["Si", 0.8551, 0.8296, 0.521], ["O", 0.0566, 0.1618, 0.5117], ["O", 0.7205, 0.18, 0.2961], ["Hf", 0.4563, 0.7477, 0.2562], ["O", 0.9585, 0.8925, 0.4746], ["O", 0.4147, 0.5002, 0.3777], ["O", 0.2648, 0.6796, 0.2326], ["O", 0.6585, 0.0337, 0.3783], ["O", 0.8693, 0.936, 0.5627], ["Si", 0.2535, 0.3708, 0.7338], ["O", 0.7174, 0.5212, 0.6674], ["O", 0.226, 0.4609, 0.6956], ["O", 0.3518, 0.3206, 0.312], ["O", 0.6003, 0.9843, 0.469], ["O", 0.6921, 0.9118, 0.7337], ["O", 0.6415, 0.9618, 0.5641], ["Si", 0.5078, 0.2073, 0.5644], ["Si", 0.0621, 0.2375, 0.5623], ["O", 0.1107, 0.0882, 0.2974], ["O", 0.4705, 0.4495, 0.6262], ["Si", 0.1025, 0.3958, 0.817], ["O", 0.6146, 0.3308, 0.5968], ["O", 0.1161, 0.141, 0.4222], ["Si", 0.2428, 0.7047, 0.777], ["Hf", 0.1737, 0.8327, 0.3529], ["Si", 0.8085, 0.9346, 0.6944], ["O", 0.0365, 0.7085, 0.4532], ["O", 0.2738, 0.4187, 0.4586], ["Hf", 0.9355, 0.04, 0.2661], ["Si", 0.2061, 0.0802, 0.5994], ["Si", 0.0088, 0.1628, 0.457], ["O", 0.5056, 0.5926, 0.8755], ["O", 0.2568, 0.2413, 0.7094], ["O", 0.9444, 0.2165, 0.2514], ["O", 0.7855, 0.6758, 0.4257], ["O", 0.5006, 0.2689, 0.681], ["Hf", 0.2564, 0.0053, 0.8038], ["O", 0.2599, 0.0631, 0.6513], ["Si", 0.402, 0.4278, 0.4286], ["Si", 0.7975, 0.6843, 0.6494], ["O", 0.8884, 0.7133, 0.5422], ["Si", 0.1559, 0.4636, 0.4519], ["O", 0.1187, 0.9294, 0.5755], ["Si", 0.3069, 0.626, 0.6788], ["Si", 0.0221, 0.7578, 0.5771], ["O", 0.3863, 0.9848, 0.8497], ["O", 0.4748, 0.598, 0.2886], ["O", 0.2703, 0.0755, 0.363], ["O", 0.1748, 0.8035, 0.7858], ["Si", 0.5454, 0.969, 0.5224], ["O", 0.6723, 0.8053, 0.8202], ["O", 0.2533, 0.0028, 0.4547], ["O", 0.0954, 0.6237, 0.3292], ["Hf", 0.2384, 0.8093, 0.4665], ["O", 0.3629, 0.116, 0.2727], ["O", 0.7741, 0.9705, 0.3083], ["Si", 0.9515, 0.7819, 0.4332], ["Hf", 0.0831, 0.6543, 0.2531], ["O", 0.9673, 0.7022, 0.2107], ["O", 0.4373, 0.6337, 0.5717], ["O", 0.9567, 0.3417, 0.3367], ["O", 0.6852, 0.6927, 0.6128], ["O", 0.2131, 0.3901, 0.8513], ["Hf", 0.2462, 0.6133, 0.562], ["Si", 0.2739, 0.1524, 0.3095], ["O", 0.0168, 0.8443, 0.3814], ["O", 0.9432, 0.3309, 0.8344], ["O", 0.3881, 0.2742, 0.4273], ["O", 0.959, 0.0616, 0.7133], ["O", 0.5941, 0.816, 0.2069], ["O", 0.5102, 0.9084, 0.2999], ["O", 0.9477, 0.7153, 0.6292], ["O", 0.8235, 0.7957, 0.6909], ["Si", 0.4709, 0.9033, 0.8415], ["Si", 0.368, 0.4722, 0.3223], ["Si", 0.6075, 0.7593, 0.8745], ["O", 0.3762, 0.7578, 0.8121], ["Hf", 0.4145, 0.4196, 0.8367], ["Si", 0.6873, 0.9677, 0.4249], ["O", 0.9284, 0.4472, 0.2575], ["O", 0.2977, 0.7165, 0.7224], ["O", 0.9005, 0.1783, 0.5806], ["O", 0.6308, 0.8002, 0.4174], ["Si", 0.3409, 0.1597, 0.6975], ["O", 0.2007, 0.5984, 0.486], ["O", 0.7698, 0.9764, 0.6441], ["O", 0.1679, 0.8462, 0.2841], ["O", 0.142, 0.405, 0.5607], ["O", 0.2985, 0.8201, 0.4018], ["O", 0.1143, 0.6952, 0.5577], ["O", 0.539, 0.5343, 0.4576], ["O", 0.8847, 0.9058, 0.2143], ["O", 0.1532, 0.5191, 0.3996], ["O", 0.3505, 0.0789, 0.7432], ["O", 0.4689, 0.6672, 0.6654], ["O", 0.2197, 0.4695, 0.3157], ["Si", 0.7076, 0.944, 0.7904], ["O", 0.383, 0.8476, 0.5247], ["O", 0.5576, 0.1255, 0.5328], ["Si", 0.5756, 0.3975, 0.6448], ["O", 0.1023, 0.2841, 0.7686], ["O", 0.5735, 0.3969, 0.8242], ["H", 0.6904, 0.8352, 0.2039], ["H", 0.917, 0.8379, 0.2094], ["H", 0.8891, 0.6265, 0.1942], ["H", 0.3147, 0.017, 0.2644], ["H", 0.8915, 0.2332, 0.8431], ["H", 0.2108, 0.1786, 0.8584], ["H", 0.6381, 0.3636, 0.8206], ["H", 0.7716, 0.7507, 0.9194]]}, "definitions": "The barrier for holes is the channel's valence edge less the insulator's, and that for electrons is the insulator's conduction edge less the channel's. By our own rule, the glass's valence edge passes over one filled level for every 20 anions, which in oxides usually puts it 0.2 to 0.7 eV under the highest, and with nitrogen can put it further. Its conduction edge passes over up to as many empty levels that are spread over fewer than ten atoms.", "run_times": ["r²SCAN and HSE06 on the channel in our DFT code, 2 runs (3 to 12 atoms): 8 to 30 s each on 16 vCPUs (AMD EPYC, Intel Xeon).", "melt, quench and vibrations of the glass with PET-MAD, 6 runs (105 atoms): 878 to 936 s each on 4 vCPUs (Intel Xeon).", "r²SCAN relaxation of the glass in our DFT code, 6 runs (105 atoms): 92 to 231 s each on 16 vCPUs (AMD EPYC, Intel Xeon).", "levels of the glass in our DFT code, once with HSE06 and twice with dielectric-dependent PBE0, 6 runs (105 atoms): 227 to 608 s each on 16 vCPUs (AMD EPYC, Intel Xeon).", "melt and quench of the film with PET-MAD, 16 runs (132 atoms): 794 to 2,226 s each on 4 vCPUs (AMD EPYC, Intel Xeon).", "relaxation of the sheet on the film with PET-MAD and D3, 16 runs (168 atoms): 414 to 734 s each on 4 vCPUs (AMD EPYC).", "r²SCAN+rVV10 relaxation of the stack in our DFT code, 16 runs (168 atoms): 65 to 199 s each on 16 vCPUs (AMD EPYC, Intel Xeon)."]}